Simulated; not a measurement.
{"formula": "PtCu5Zn6", "space_group": "Immm", "property": "plasma frequency and Fermi velocity", "method": {"name": "r²SCAN", "program": "The DFT code and BoltzTraP2 26.3.1", "known_error": "In our tests on 28 metals, its plasma frequencies missed the measured ones by 13% in the median and were mostly too high, most of all in the magnets Fe and FeSn, at 1.7 and 2.6 times the measured."}, "notes": ["BoltzTraP2 interpolated the bands from 1734 irreducible k-points. The sums over the Fermi surface are at 300 K, without spin–orbit coupling. The plasma frequency is Drude's, unscreened. All electrons are taken to have one mean free path λ, which isn't calculated. Correlations that make electrons heavier are left out."], "structure": {"cell": {"a": 3.944, "b": 6.559, "c": 11.874}, "sites": [["Pt", "2a", 0, 0, 0], ["Cu", "2d", 0.5, 0, 0.5], ["Cu", "4i", 0, 0, 0.3294], ["Cu", "4j", 0.5, 0, 0.1676], ["Zn", "4h", 0, 0.2397, 0.5], ["Zn", "8l", 0, 0.2552, 0.1682]], "relaxed_in": "r²SCAN", "starting_structure": "a calculated one from the Alexandria database"}, "values": {"plasma_frequency_eV": 7.12, "rms_fermi_velocity_1e5_m_per_s": 9.98, "resistivity_times_mean_free_path_1e-16_ohm_m2": 10.1, "lowest_plasma_frequency_eV": 6.53, "highest_plasma_frequency_eV": 7.67, "resistivity_times_mean_free_path_along_best_axis_1e-16_ohm_m2": 8.98, "resistivity_times_mean_free_path_along_worst_axis_1e-16_ohm_m2": 11.4}, "ground_state": {"method": "r²SCAN", "program": "dft", "energy_above_hull_meV_per_atom": 14, "magnetic_order": "none"}, "notes_on_the_results": {"notes": ["The plasma frequency is 7.67 eV along a, 7.12 along b and 6.53 along c, with a root mean square of 7.12. On their own k-mesh, these sums have 0.25 states per eV and atom at the Fermi level.", "The resistivity times λ is 8.98 × 10⁻¹⁶ Ω m² along a, 10.3 along b and 11.4 along c, with a harmonic mean of 10.1."]}, "run_times": {"this_property": ["r²SCAN single point with band energies, 8 runs (12 atoms, 300 k-points): from 11 s (bands at 320 k-points) to 35 s (bands at 867 k-points) on 16 vCPUs (AMD EPYC), summing to 2.8 min.", "BoltzTraP2, band interpolation and Boltzmann transport, 4 runs (12 atoms, 6 bands): from 12 s (93 irreducible k-points) to 28 s (1,734 irreducible k-points) on 4 vCPUs (AMD EPYC), summing to 70 s.", "Together these used 50 vCPU-minutes."]}}